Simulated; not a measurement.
{"film": "amorphous In–Si oxide (In:Si = 14:1)", "defect": "one added H", "method": "Plane-wave PAW DFT in our DFT code, at the one k-point (¼, ¼, ¼) and at the film's own fixed lattice. r²SCAN found the structures, with the middle of a smooth cutoff at 330 eV in the searches and then at 540 eV. HSE06, DD-PBE0 and HISS are single points at those structures, at 510 eV. DD-PBE0 has 1/ε∞ = 0.252 of exact exchange, by the film's calculated ε∞, and HISS is a double range-separated hybrid. An even number of electrons was relaxed without spin, and then tested for a lower magnetic state in r²SCAN, but in the hybrids only at saddles with a narrow gap. \"HSE06, relaxed\" is no single point, but has each structure converged again in HSE06. At each charge DFT relaxed starting structures about the site, and for a full shell that stayed there a learned potential proposed more. The lowest form at the site was taken, which needn't be the lowest in the cell. Where hops were searched, it then settled, step by step, into any lower minimum that it reaches with its electrons kept, either over less than 0.2 eV or, if that minimum is no hop away, by a way no higher than its lowest hop. Values are for the settled form unless they say otherwise. H was searched throughout one sphere, of radius 3.5 Å about an O, so its forms lie at different places. At +1 it's a hydroxyl. At −1 it was searched as H⁻ on metal, and separately as a hydroxyl beside two electrons that metals trap within 4.2 Å of the H, and a level takes the lower of those in each method unless it says otherwise. That second search mostly began by drawing two metals together as the O between them made way, or by making room for a lone pair on any Sn, Sb or Ge. It had no learned potential, hops or settling, so how fast its form arises is unknown, and charge 0 wasn't started from it. A formation energy has the Fermi level at the conduction edge, counts O from ½O₂ and H from ½H₂ at rest, and has Kumagai and Oba's correction for a charge's images. A level (q/q′) is the Fermi level at which those charges tie. Levels are counted from the same method's conduction edge in the perfect cell, with its atoms at rest, so a negative one is in the gap and a positive one in the band. A hop moves an O or H by over 1.5 Å to another site, or changes what an H is bonded to. It keeps any trapped electrons at every minimum and saddle on its way, and in r²SCAN has a barrier back of at least 0.15 eV. Its barrier is r²SCAN's highest saddle over the start, with no zero-point energy or correction for images. Where it has several, those within 0.1 eV of that one were tested too, and some lower ones, as where its prefactor is large. Its rate adds the waiting time over any of them that lengthens the wait by a quarter or more in some method. An untested one may still be the slowest. A rate is along that one way, and counts no time in any minimum but the start. A hop's end may fall further. A single hop may be undone, so these aren't the activation energies of diffusion. Rates are from harmonic transition-state theory with quantum modes and no thermal expansion, times Skodje and Truhlar's tunnelling factor for a parabolic barrier. A prefactor is one saddle's rate divided by exp(−barrier/kT), so it includes the zero-point energy, which the barrier leaves out. Every method's rate has r²SCAN's prefactor, in which any other mode within 15 cm⁻¹ of zero counts as 15. A site that has no such form, as one that traps nothing, has no value. A hop is a site's lowest of its sort in r²SCAN, even where the defect would sooner ionise. A site has no value where none of that sort was converged, and may have none where its search suggests a lower one, so those that have one needn't be typical. Nor has it one in a method in which the hop is shallow, with a filled level at its start or a counted saddle over the conduction edge or within 0.3 eV of it. Two sites of a cell that give the same values, as where they lead to one form, count once. Each quantity is over the sites that have it in all the methods shown, and a method that lacks over a fifth of its sites isn't shown. Sites are grouped by the metals about the vacant site, the hydroxyl's O or the hydride, and for a level about the O that was taken out.", "film's_making": "The film is modelled by 6 cubic and periodic cells of 152 atoms, with no surface and no hydrogen of their own. They're fully oxidised (In at +3, Si at +4), so no cation dopes them, and they have no carriers. A learned potential cooled each from a melt, at 30 K/ps from 1,900 to 700 K, at no pressure. Its cations began mixed at random, and cells so small can't show whether they would separate. 1 more of this film's cells was dropped for beginning to crystallise. r²SCAN relaxed the cells to zero pressure, though a cube keeps a shear stress, mostly of 1 to 2 GPa, and aged them: it put a vacancy (neutral, and +2) or a proton at each O, or a hydride beside each metal atom, relaxed, undid that and relaxed again, and kept forms that were over 0.04 eV lower with no O–O or metal–metal bond. A wider search can still find lower ones. A sputtered or ALD film isn't made so, and its structure may differ.", "known_errors": {"levels": "A random sample of defects was repeated, across some tens of amorphous oxides of In or Sn with various other cations. At the same structures, 34 r²SCAN levels differed in VASP by 0.03 eV, and 70 formation energies by 0.05 (root mean squares; 2 and 4% of the gap). From each method's conduction edge, 136 levels lay on average 0.53 eV higher in r²SCAN than in the RPA with G₀W₀'s edge, and 0.38 higher in HSE06 (20 and 14% of G₀W₀'s gap). DD-PBE0's and HISS's differed from the RPA's by 2 and 4% of it (root mean squares), though their gaps are 19 and 23% wider. None of those was a one-electron level, or that of a hydroxyl's own search. At 16 sites in ten oxides with other cations than In, Ga and Zn, about 50% more starts were added to r²SCAN's search for a hydroxyl at −1. Fourteen kept their energy within 0.05 eV. One came out 0.09 eV higher, and one 0.74 lower, which lowers its level by about a third of r²SCAN's gap. The following tests are of the same methods in amorphous In–Ga–Zn oxides. At 34 sites r²SCAN's search was repeated with twice the effort and another seed. Of their 60 forms, 49 kept their energy within 0.05 eV. Seven came out lower, by up to 0.4 eV (about 30% of r²SCAN's gap), and four higher, by up to 0.75. Forms in five compositions were relaxed again in cells eight times as large, in r²SCAN at the lower cutoff and with no new search. Some bare vacancies then gave their electrons to the band, and fell by 0.4 to 1.5 eV (30% of r²SCAN's gap or more), so the small cell can hold forms that a film wouldn't. They were all three neutral ones whose filled level lay within 0.3 eV of the conduction edge, three of 13 from there to 0.7, and seven of nine at +1 within 0.6, but none of 13 deeper forms. With electrons kept at the defect, 39 levels moved by 0.05 eV (root mean square; 4% of that gap), and 81 formation energies by 0.06, but 20 others, in which more than five atoms move over 0.5 Å, by 0.18 (15%). Those tests were made before the hydroxyl was searched at −1. With about twice the starts its energy stayed within 0.05 eV at 17 of 24 sites, fell at six, by up to 0.3 eV (about 25% of r²SCAN's gap), and rose at one, by 0.4. A site then also starts from the whole cell's other minima, which lowered about one in eight, by a median of 0.3 eV and up to 1.2. Others may be missed by as much. In cells eight times as large, 20 forms with two electrons trapped beside one H were relaxed again too. Five of the nine whose filled level lay over r²SCAN's conduction edge or within 0.3 eV of it gave them to the band, but none of 11 deeper ones. With their electrons kept, their levels moved by 0.05 eV (root mean square; 3% of r²SCAN's gap). With the hydroxyl, 13 r²SCAN levels differed in VASP by 0.02 eV (2% of the gap), and 11 lay on average 0.57 eV over the RPA's, HSE06's 0.36 over, DD-PBE0's 0.04 under and HISS's 0.06 over (19, 12, 1 and 2% of G₀W₀'s gap). The correction for images puts its whole charge at the H, which by a model of two point charges lowers its level by about 0.02 eV.", "hops": "A random sample of defects was repeated, across some tens of amorphous oxides of In or Sn with various other cations. At the same structures, 55 r²SCAN barriers differed in VASP by 0.04 eV (root mean square; 5% of their mean). Against the RPA at the same structures, 227 barriers differed by 14% of their mean in r²SCAN, 8% in HSE06, 7% in DD-PBE0 and 18% in HISS (root mean squares). On average r²SCAN's were 7% lower, and HISS's 7% higher. The following tests are of the same methods in amorphous In–Ga–Zn oxides, and not in this film. At 34 sites r²SCAN's search was repeated with twice the effort and another seed. Of their 50 lowest barriers, 37 stayed within 0.05 eV. The rest moved by a median of 24%, and three several-fold, mostly as the defect began in another form. At the full cutoff and with opposite finite differences, 12 hops' r²SCAN prefactors moved by 0.08 of a decade (root mean square; 20%), but the harmonic approximation itself wasn't tested. Converged again in cells eight times as large, in r²SCAN at the lower cutoff, 61 barriers moved by 0.10 eV (root mean square; 12% of their mean), and most where the defect rearranges the film widely. Nine more had saddles whose filled level lay over r²SCAN's conduction edge or within 0.3 eV of it, and at least four of those ionised. Even with their electrons kept at the defect, the nine fell by 25% on average (17% in HSE06 at those structures), and two by over 75%. "}, "lab_check": {"levels": "Nothing that this method gives for defects in this film has been checked against measurements. Against six measured amorphous oxides with Sn or Mg, HSE06's gaps were on average 31% too narrow, and HISS's and DD-PBE0's 12 and 15% off (root mean squares). What follows is of the same method in oxides of In, Ga and Zn alone. We found no measured thermodynamic level or formation energy of this defect in an amorphous film, so those and their trends with composition are unchecked. r²SCAN and HSE06 make H a shallow donor in crystalline ZnO, In₂O₃ and β-Ga₂O₃, as H or muonium is observed to be, while DD-PBE0 and HISS put its (+1/−1) level 0.3 eV under β-Ga₂O₃'s conduction edge. In dense amorphous InGaZnO₄ each method makes the lowest H⁺ stabler than the lowest H⁻ up to the conduction edge, in all eight cells, and in HSE06 no neutral atom was stable at any of 58 sites, as measured carriers and muons imply. A hydroxyl beside two trapped electrons, which was searched after that check, is stabler than the cell's lowest H⁺ at the edge in one of them in DD-PBE0 and HISS, and in none in r²SCAN or HSE06. With no bar set, H⁻'s filled level there (at the 50 or so sites where it stood out from the valence band) was on average 27% shallower in HSE06 than a measured state that grows with H but may be OH's, and 3 to 6% deeper in HISS and DD-PBE0. Five of hydrogen's harmonic wavenumbers in crystalline ZnO and In₂O₃ were 5.3% from measured ones in r²SCAN (root mean square, with the stretches' anharmonicity taken out), which just misses our bar of 5%. HSE06's gap of amorphous InGaZnO₄ is 21% under measured ones, and DD-PBE0's and HISS's are 8 to 9% over.", "hops": "Nothing that this method gives for defects in this film has been checked against measurements. Against six measured amorphous oxides with Sn or Mg, HSE06's gaps were on average 31% too narrow, and HISS's and DD-PBE0's 12 and 15% off (root mean squares). What follows is of the same method in oxides of In, Ga and Zn alone. We found no measurement of single hops in a film, or of H⁻'s, so only H⁺'s long-range diffusion was tested. For H⁺ in crystalline In₂O₃, HSE06's diffusivity at 450 °C was 6 times the measured one, within our bar of 30 times, but its activation energy was 44% (0.21 eV) too high, which misses our bar of 25%. In amorphous InGaZnO₄, HSE06's diffusivity (a geometric mean of eight cells) was off from four measured ones by a factor of 12 (from the logarithms' root mean square), within the bar of 30, being about 12 times too low at 100 °C and 19 times too high at 400. Its activation energy was 54% (0.44 eV) over the slope through those four, which misses the bar of 25%, and the other methods' were 46 to 68% over. The search was widened after the first comparison, in which HSE06 had a factor of 14 and 61%. The four are from one study, by way of a later paper's figure, of films rich in H whose ratio we took to be 1:1:1, and don't lie on one line: deuterium's slope up to 200 °C is 0.89 eV, and H's from 300 °C is 1.29. In crystalline ZnO, where we set no bar as measured slopes disagree, HSE06's diffusivity at 300 °C was about 85 times two measured ones, which traps may lower. Models of films' anneals and transistors' drift that were built on like calculations have missed their tests against measurements."}, "density_g/cm³": 6.66, "sites": "18 in 6 cells, each chosen at random, apart from its cell's others", "mean_gap_eV": {"r²SCAN": 1.12, "HSE06": 2.09, "DD-PBE0": 2.8, "HISS": 3.05, "HSE06, relaxed": 2.16}, "sites_that_trap_no_further_electrons_in_r²SCAN,_which_alone_searched_them": 0, "other_sites_by_their_stable_charge_at_the_conduction_edge,_before_any_hop": {"r²SCAN": {"+1": 18}, "HSE06": {"+1": 18}, "DD-PBE0": {"+1": 18}, "HISS": {"+1": 18}, "HSE06, relaxed": {"+1": 18}}, "sites_whose_lowest_way_out_found_in_r²SCAN_is_to_ionise,_by_charge": {"−1": 9}, "the level (+1/−1) from the conduction edge, in eV": {"sites": 18, "mean": {"r²SCAN": 1.36, "HSE06": 1.22, "DD-PBE0": 0.91, "HISS": 0.91, "HSE06, relaxed": 1.18}, "standard_deviation": {"r²SCAN": 0.21, "HSE06": 0.23, "DD-PBE0": 0.23, "HISS": 0.26, "HSE06, relaxed": 0.23}, "least": {"r²SCAN": 1.04, "HSE06": 0.86, "DD-PBE0": 0.55, "HISS": 0.52, "HSE06, relaxed": 0.82}, "most": {"r²SCAN": 1.75, "HSE06": 1.63, "DD-PBE0": 1.34, "HISS": 1.41, "HSE06, relaxed": 1.57}, "note": "At 12 of those 18 sites it rests on a form that is shallow in r²SCAN, with a filled level over the conduction edge or within 0.3 eV of it, and half or more of such forms ionised in a larger cell of an In–Ga–Zn oxide."}, "the level (+1/−1) from the conduction edge once each charge has made the most downhill of its lowest few hops, if any, in eV": {"sites": 18, "mean": {"r²SCAN": 1.36, "HSE06": 1.22, "DD-PBE0": 0.91, "HISS": 0.9, "HSE06, relaxed": 1.17}, "standard_deviation": {"r²SCAN": 0.21, "HSE06": 0.22, "DD-PBE0": 0.22, "HISS": 0.24, "HSE06, relaxed": 0.22}, "least": {"r²SCAN": 1.04, "HSE06": 0.86, "DD-PBE0": 0.55, "HISS": 0.52, "HSE06, relaxed": 0.82}, "most": {"HSE06": 1.57, "DD-PBE0": 1.26, "HISS": 1.3, "HSE06, relaxed": 1.53}, "note": "At 12 of those 18 sites it rests on a form that is shallow in r²SCAN, with a filled level over the conduction edge or within 0.3 eV of it, and half or more of such forms ionised in a larger cell of an In–Ga–Zn oxide."}, "the formation energy at charge +1, in eV": {"sites": 17, "mean": {"r²SCAN": -1.38, "HSE06": -1.29, "DD-PBE0": -0.98, "HISS": -0.97, "HSE06, relaxed": -1.25}, "least": {"HSE06, relaxed": -1.63}, "most": {"r²SCAN": -1.15, "HSE06": -1.07, "DD-PBE0": -0.76, "HISS": -0.79, "HSE06, relaxed": -1.04}}, "the formation energy at charge −1, in eV": {"sites": 18, "mean": {"r²SCAN": 1.34, "HSE06": 1.15, "DD-PBE0": 0.85, "HISS": 0.86, "HSE06, relaxed": 1.11}, "standard_deviation": {"r²SCAN": 0.43, "HSE06": 0.46, "DD-PBE0": 0.46, "HISS": 0.52, "HSE06, relaxed": 0.45}, "least": {"r²SCAN": 0.67, "HSE06": 0.42, "DD-PBE0": 0.11, "HISS": 0.02, "HSE06, relaxed": 0.37}, "most": {"r²SCAN": 2.05, "HSE06": 1.94, "DD-PBE0": 1.65, "HISS": 1.85, "HSE06, relaxed": 1.85}, "note": "At 12 of those 18 sites it rests on a form that is shallow in r²SCAN, with a filled level over the conduction edge or within 0.3 eV of it, and half or more of such forms ionised in a larger cell of an In–Ga–Zn oxide."}, "the highest filled Kohn–Sham level with over 8% on H, where that is near or over the valence edge, at charge −1, from the conduction edge, in eV": {"sites": 15, "mean": {"r²SCAN": -0.73, "HSE06": -1.5, "DD-PBE0": -2.19, "HISS": -2.28, "HSE06, relaxed": -1.57}, "standard_deviation": {"HSE06": 0.19, "DD-PBE0": 0.19, "HISS": 0.22, "HSE06, relaxed": 0.18}, "least": {"r²SCAN": -0.91, "HSE06": -1.77, "DD-PBE0": -2.47, "HISS": -2.62, "HSE06, relaxed": -1.78}, "most": {"r²SCAN": -0.42, "HSE06": -1.14, "DD-PBE0": -1.83, "HISS": -1.89, "HSE06, relaxed": -1.24}, "HSE06's_mean_by_the_metals": {"In": "-1.46 at 3 sites", "In2": "-1.63 at 6 sites", "In3": "-1.39 at 6 sites"}, "note": "It leaves out any site whose level is buried in the valence band in one of these methods, and so may be too shallow."}, "the trapped electrons' Kohn–Sham level, where it's the highest filled one, at charge −1, from the conduction edge, in eV": {"sites": 17, "mean": {"r²SCAN": -0.11, "HSE06": -0.58, "DD-PBE0": -1.23, "HISS": -1.04, "HSE06, relaxed": -0.74}, "standard_deviation": {"r²SCAN": 0.27, "HSE06": 0.35, "DD-PBE0": 0.37, "HISS": 0.45, "HSE06, relaxed": 0.3}, "least": {"r²SCAN": -0.55, "HSE06": -1.12, "DD-PBE0": -1.8, "HISS": -1.74, "HSE06, relaxed": -1.19}, "most": {"r²SCAN": 0.43, "HSE06": 0.19, "DD-PBE0": -0.4, "HISS": 0.01, "HSE06, relaxed": -0.03}, "note": "It leaves out any site whose level is buried in the valence band in one of these methods, and so may be too shallow. At 12 of those 17 sites it rests on a form that is shallow in r²SCAN, with a filled level over the conduction edge or within 0.3 eV of it, and half or more of such forms ionised in a larger cell of an In–Ga–Zn oxide."}, "the level (+1/−1) from the conduction edge with H⁻ alone at −1, in eV": {"sites": 16, "mean": {"r²SCAN": 1.55, "HSE06": 1.44, "DD-PBE0": 1.13, "HISS": 1.09, "HSE06, relaxed": 1.4}, "standard_deviation": {"HSE06": 0.15, "DD-PBE0": 0.15, "HISS": 0.18, "HSE06, relaxed": 0.15}, "least": {"r²SCAN": 1.28, "HSE06": 1.11, "DD-PBE0": 0.8, "HISS": 0.65, "HSE06, relaxed": 1.08}, "most": {"r²SCAN": 1.78, "HSE06": 1.72, "DD-PBE0": 1.41, "HISS": 1.39}}, "the formation energy at charge −1 with H⁻ alone, in eV": {"sites": 17, "mean": {"HSE06": 1.59, "DD-PBE0": 1.27, "HISS": 1.19, "HSE06, relaxed": 1.55}, "standard_deviation": {"r²SCAN": 0.27, "HSE06": 0.3, "DD-PBE0": 0.3, "HISS": 0.36, "HSE06, relaxed": 0.3}, "least": {"r²SCAN": 1.19, "HSE06": 0.98, "DD-PBE0": 0.66, "HISS": 0.41, "HSE06, relaxed": 0.95}, "most": {"r²SCAN": 2.2, "HSE06": 2.15, "DD-PBE0": 1.83, "HISS": 1.94, "HSE06, relaxed": 2.11}, "HSE06's_mean_by_the_metals": {"In": "1.40 at 3 sites", "In2": "1.54 at 7 sites", "In3": "1.72 at 7 sites"}}, "the energy at charge −1 of the hydroxyl beside trapped electrons, over H⁻'s, in eV": {"sites": 16, "mean": {"r²SCAN": -0.41, "HSE06": -0.5, "DD-PBE0": -0.49, "HISS": -0.36, "HSE06, relaxed": -0.51}, "standard_deviation": {"r²SCAN": 0.31, "HSE06": 0.33, "DD-PBE0": 0.33, "HISS": 0.41, "HSE06, relaxed": 0.33}, "least": {"r²SCAN": -0.89, "HSE06": -1.05, "DD-PBE0": -1.04, "HISS": -1.05, "HSE06, relaxed": -1.05}, "most": {"r²SCAN": 0.25, "HSE06": 0.19, "DD-PBE0": 0.21, "HISS": 0.44, "HSE06, relaxed": 0.19}, "note": "At 11 of those 16 sites it rests on a form that is shallow in r²SCAN, with a filled level over the conduction edge or within 0.3 eV of it, and half or more of such forms ionised in a larger cell of an In–Ga–Zn oxide."}, "the barrier of the lowest hop found at charge +1 (the proton moves to another O), in eV": {"sites": 15, "mean": {"r²SCAN": 0.59, "HSE06": 0.62, "DD-PBE0": 0.62, "HISS": 0.7, "HSE06, relaxed": 0.62}, "standard_deviation": {"r²SCAN": 0.14}, "least": {"r²SCAN": 0.34, "HSE06": 0.39, "DD-PBE0": 0.39, "HISS": 0.42, "HSE06, relaxed": 0.39}, "most": {"r²SCAN": 0.84, "HSE06": 0.88, "DD-PBE0": 0.89, "HISS": 0.98, "HSE06, relaxed": 0.89}}, "log10 of the rate per second of the lowest hop found at charge +1 (the proton moves to another O), at 100 °C": {"sites": 15, "mean": {"r²SCAN": 6.4, "HSE06": 6.0, "DD-PBE0": 6.0, "HISS": 5.0, "HSE06, relaxed": 6.0}, "standard_deviation": {"HSE06": 1.5, "DD-PBE0": 1.5, "HISS": 1.6, "HSE06, relaxed": 1.6}}, "log10 of the rate per second of the lowest hop found at charge +1 (the proton moves to another O), at 250 °C": {"sites": 15, "mean": {"r²SCAN": 8.3, "HSE06": 8.0, "DD-PBE0": 7.9, "HISS": 7.2, "HSE06, relaxed": 8.0}, "standard_deviation": {"r²SCAN": 1.2, "HSE06": 1.1, "DD-PBE0": 1.1, "HISS": 1.1, "HSE06, relaxed": 1.1}}, "log10 of the rate per second of the lowest hop found at charge +1 (the proton moves to another O), at 400 °C": {"sites": 15, "mean": {"r²SCAN": 9.3, "HSE06": 9.1, "DD-PBE0": 9.1, "HISS": 8.5, "HSE06, relaxed": 9.1}, "standard_deviation": {"r²SCAN": 0.9, "HSE06": 0.9, "DD-PBE0": 0.9, "HISS": 0.9, "HSE06, relaxed": 0.9}}, "the barrier of the lowest hop found at charge −1 (H moves among the metals), in eV": {"sites": 12, "mean": {"r²SCAN": 0.84, "HSE06": 0.82, "DD-PBE0": 0.83, "HISS": 0.86, "HSE06, relaxed": 0.82}, "standard_deviation": {"r²SCAN": 0.3, "HSE06": 0.29, "DD-PBE0": 0.29, "HISS": 0.34, "HSE06, relaxed": 0.3}, "least": {"r²SCAN": 0.29, "HSE06": 0.36, "DD-PBE0": 0.36, "HISS": 0.41, "HSE06, relaxed": 0.35}, "most": {"r²SCAN": 1.28, "HSE06": 1.3, "DD-PBE0": 1.3, "HISS": 1.38, "HSE06, relaxed": 1.29}, "HSE06's_mean_by_the_metals": {"In": "0.78 at 3 sites", "In2": "0.87 at 4 sites", "In3": "0.81 at 5 sites"}, "note": "In r²SCAN the defect would probably ionise first at 5 of them."}, "log10 of the rate per second of the lowest hop found at charge −1 (H moves among the metals), at 100 °C": {"sites": 12, "mean": {"r²SCAN": 1.9, "HSE06": 2.2, "DD-PBE0": 2.1, "HISS": 1.6, "HSE06, relaxed": 2.2}, "standard_deviation": {"r²SCAN": 4.3, "HSE06": 4.0, "DD-PBE0": 4.0, "HISS": 4.4, "HSE06, relaxed": 4.1}}, "log10 of the rate per second of the lowest hop found at charge −1 (H moves among the metals), at 250 °C": {"sites": 12, "mean": {"r²SCAN": 5.2, "HSE06": 5.3, "DD-PBE0": 5.3, "HISS": 4.9, "HSE06, relaxed": 5.4}, "standard_deviation": {"r²SCAN": 3.1, "HSE06": 2.9, "DD-PBE0": 2.9, "HISS": 3.1, "HSE06, relaxed": 2.9}}, "log10 of the rate per second of the lowest hop found at charge −1 (H moves among the metals), at 400 °C": {"sites": 12, "mean": {"r²SCAN": 7.0, "HSE06": 7.1, "DD-PBE0": 7.1, "HISS": 6.8, "HSE06, relaxed": 7.1}, "standard_deviation": {"r²SCAN": 2.5, "HSE06": 2.3, "DD-PBE0": 2.3, "HISS": 2.4, "HSE06, relaxed": 2.3}}}